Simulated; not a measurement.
{"formula": "In6SnBi2", "space_group": "C2/m", "property": "optical response and colour of a metal", "method": {"name": "r²SCAN+rVV10", "program": "dft", "known_error": "In our tests on 21 metals, its reflectance near 633 nm missed the measured one by 4 percentage points in the median, but by 19 to 28 in copper, TiN and AuAl₂, and in an earlier test by 38 in VN."}, "notes": ["The spectrum is that of independent particles, without local fields or spin–orbit coupling. The free electrons' damping isn't calculated, but taken as 0.1 eV. The transitions between bands are smeared by 0.1 eV, and their lifetimes, which would smooth peaks and dips, are left out.", "A reflectance is a flat surface's at normal incidence, and the colour is that of its mirror reflection in daylight. They and ε are means over polarisations. The film is free-standing and has that mean ε, and the sunlight is AM1.5G. The sphere is far smaller than the wavelength, and a value for a range is a mean over photon energy.", "The lowest plasmon is taken as the first energy at which ε₁ rises through zero with an ε₂ under 2, or under 5 if that zero is sharp. The strongest peak of energy loss can lie far higher. Over 8 eV ε₁ often grazes zero, so the plasmon can be many eV wide, and another zero could have counted. Its energy hasn't been tested against measurement."], "caution": "The crystal's structure or ground state is in some doubt; see the notes after the results.", "values": {"unscreened_plasma_energy_of_free_electrons_eV": 5.98, "least_unscreened_plasma_energy_over_polarisations_eV": 5.13, "polarisation_of_plasmon_and_onset": "in the direction in which the crystal conducts best", "lowest_plasmon_eV": 11.71, "interband_onset_eV": null, "reflectance_percent": {"450 nm": 77, "550 nm": 81, "633 nm": 81, "650 nm": 81}, "permittivity_at_633_nm": {"ε1": -31, "ε2": 26}, "interband_ε2": {"0.5 eV": 162, "0.75 eV": 92, "1 eV": 68, "1.25 eV": 57, "1.5 eV": 50, "2 eV": 24, "3 eV": 10, "5 eV": 2.5}, "plasmonic_quality_−ε1/ε2_at_633_nm": 1.2, "colour_CIELAB": {"L*": 92, "a*": 0, "b*": 2, "C*": 2}, "sunlight_absorbed_by_an_opaque_piece_percent": 19, "daylight_through_a_10_nm_film_percent": 14, "width_of_hyperbolic_range_eV": 0.0, "absorption_of_a_small_sphere_in_water_um2_per_um3": {"400 to 700 nm": 7.3, "700 to 1350 nm": 1.9}, "mean_interband_ε2_from_800_to_2500_nm": 78}, "structure": {"cell": {"a": 13.691, "b": 4.248, "c": 8.811, "beta": 97.1}, "sites": [["In", "4i", 0.0583, 0, 0.666], ["In", "4i", 0.2801, 0, 0.3496], ["In", "4i", 0.3334, 0, 0.023], ["Sn", "2a", 0, 0, 0], ["Bi", "4i", 0.3858, 0, 0.69]], "relaxed_in": "r²SCAN+rVV10", "starting_structure": "a calculated one from the Alexandria database"}, "ground_state": {"method": "r²SCAN+rVV10", "program": "dft", "energy_above_hull_meV_per_atom": 50, "magnetic_order": "none"}, "notes_on_the_results": {"notes": ["The free electrons' plasma energy is 5.98 eV (6.4 along b, 6.3 at 34° from c and 5.1 at 27° from a). The plasmon is given for light polarised in the direction in which the crystal conducts best. With the transitions between bands, the lowest plasmon lies at 11.71 eV, where that polarisation's ε₁ rises through zero and ε₂, with the free electrons' part, is 0.33.", "For light polarised in the direction in which the crystal conducts best, the ε₂ of the transitions between bands is already over 1 at 0.3 eV, the lowest energy that is looked at, so no onset is given. A clear window, in which it stays under 1 just above the plasmon, is looked for only where the plasmon lies under 5 eV.", "At 633 nm, depending on the polarisation, the reflectance runs from 79 to 83%, a contrast of 4 points.", "The absorption of a small sphere of it in water has no strong, clear peak between 0.5 and 5 eV, but rises to 119 μm² per μm³ by 5 eV. The sphere's plasmon needs ε₁ near −3.5 and a small ε₂.", "The remaining notes are on the crystal's structure and ground state.", "The crystal's relaxation moved far from the starting structure."]}, "run_times": {"this_property": ["r²SCAN+rVV10 single point with independent-particle optics (9 atoms, 240 k-points, 133 bands, k·p interpolation between the k-points): 49 s on 16 vCPUs (AMD EPYC)."]}}